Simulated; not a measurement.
{"case": "As in place of Si at the interface of SiO₂ on 4H-SiC(0001)", "method": "The results below are calculated by density functional theory, and not measured. Each follows the name of its functional. The learned potential PET-MAD relaxed 133 starting structures. From its lowest and displacements of the best, r²SCAN in our DFT code (PAW, 500 eV, Gaussian smearing of 0.1 eV) relaxed 27 to 0.02 eV/Å on a shifted 3×3 k-mesh, and gave the listed sites' values on 6×6. The slab has a dipole correction. Its two ends are held, at the distance that PET-MAD's relaxation or else the clean cell gave, unless r²SCAN's stress across it was over 0.3 GPa and so reset that. HSE06, also in our DFT code, ran on the whole cell at r²SCAN's structures. Its value is its difference from r²SCAN on 3×3, added to r²SCAN's. Taking that on 2×2 instead moves the energies and shifts that are given by up to 0.10 eV. For 1 of HSE06's sites our DFT code warned that a state with a gap or unpaired electrons might lie lower, which wasn't pursued. A site has spin only where a moment is given, but HSE06 also allows it on the others that have no wide gap. Nothing has spin–orbit coupling.", "check_against_measurements": "This method failed its check against measurements: at Si/SiO₂, r²SCAN missed six segregation energies from silicon's interior by 0.46 eV (root mean square), binding all five donors and acceptors 0.4 to 0.5 eV too weakly, and HSE06 did no better. Four energies that involve the oxide's interior put the dopant 2.5 to 4.6 eV too high there, and five potential steps missed measured changes in the band offset, mostly at unknown densities of dopant, by 1.06 eV, against 0.64 eV for guessing no change. No measurement tested the offsets themselves, which site is lowest, or any interface but SiO₂ on Si and on SiC.", "numerical_checks": "In 13 cases at insulators, r²SCAN single points in VASP came within 0.06 eV of our DFT code's for one segregation energy each and any shift, and a finer k-mesh moved those by up to 0.03 eV. A longer search found one lower site for that energy, of N by 0.18 eV, and a form of Se in Si that only a dense sheet can take.", "limits": "This is one ordered interface at 0 K, with one dopant atom in each cell. It has no steps, dislocations, vacancies, clusters or second phases, which can dominate a real sample, and nothing tests whether so much of the dopant would dissolve.", "interface": "Calculated figures here are r²SCAN's, unless another method is named. The slab has 24 Å of 4H-SiC(0001), at r²SCAN's lattice constant (a = 3.077 Å), under 14 Å of SiO₂. This is its Si face, with no excess carbon. Its top bilayer is turned against the next, so the outer C plane is on a hexagonal site. The oxide strains that face, and stretches some Si–C bonds to 1.95 Å, against 1.89 in the crystal. The crystal is polar, and the clean slab has no carriers to screen that, so an electron's energy in it rises by 0.20 eV/nm towards the oxide. A dopant's carriers can screen this field, which then adds to its shift. The oxide is one small network of SiO₄ tetrahedra, of about 2.3 g/cm³ on average, which stands in for the glass but repeats with the cell. The middle of its widest cage is about 3.1 Å from the nearest atom. No bond dangles, and hydrogen closes both outer faces. The cell has seven Si atoms that bond both to O and to the semiconductor, with which they are counted. They lie in one plane, and each has one O neighbour. It is from 192 networks that were annealed by switching bonds under a model of springs. Of the denser ones, the learned potential PET-MAD picked and annealed four of low energy, and r²SCAN's energies chose among those. A real interface has many local structures, and this is only one. It was relaxed in r²SCAN with its top free, and its outer atoms at both ends are held from then on. Two dozen coolings of 3 ps with PET-MAD, which began at 700 to 1900 K, reached no lower structure (by more than 0.015 eV, once r²SCAN had relaxed the nearest).", "definitions": "The segregation energy is that of the cell with As on the lowest site found at the interface, less that with it on the lowest found in one side's interior, both in place of Si. It is negative where the dopant prefers the interface, which reaches from about 3.6 Å under the boundary to 3.6 Å over it. The boundary is the height at which 4H-SiC, below, meets SiO₂. The energies in sites count from that lowest site at the interface. Every cell is neutral and has one dopant, so in an interior too the dopants form a sheet. Its carriers can pass to the other side, 1 to 2 nm away, so that reference isn't a bulk crystal's at a set Fermi level. The shift, or potential step, is the rise that the dopant gives to the bands of SiO₂ against those of 4H-SiC, from the electrostatic potential at each side's deep atoms. It wasn't tried in place of C or O or as an interstitial, where it may lie lower.", "warnings": ["There is no value at a lower density, so how far the results are from a lone dopant's is untested.", "Some of these results are doubtful; see the notes after them."], "dopant_density_in_1e14_per_cm2": 1.74, "segregation_energy_eV": {"from the interior of 4H-SiC": {"r2SCAN": 0.02, "HSE06": 0.02}, "from the interior of SiO₂": {"r2SCAN": null, "HSE06": null}}, "potential_step_eV": {"r2SCAN": -0.77, "HSE06": -0.78}, "lowest_site_at_the_interface": {"relaxed_in": "r2SCAN", "place": "the third atomic layer of 4H-SiC", "sort": "in place of Si", "height_over_the_boundary_A": -3.4, "neighbours": "4 C at 1.91 to 1.93 Å", "replaces_atom": 21}, "partition_energy_eV": {"inside SiO₂ less inside 4H-SiC": {"r2SCAN": null, "HSE06": null}}, "sites": [{"relaxed_in": "r2SCAN", "place": "the interior of 4H-SiC", "sort": "in place of Si", "height_over_the_boundary_A": -13.4, "neighbours": "4 C at 1.93 to 1.94 Å", "replaces_atom": 71, "counts_as_the_interface": false, "energy_eV": {"r2SCAN": 0.01}, "raises_the_upper_ends_levels_against_the_lowers_by_eV": {"r2SCAN": -0.22}}, {"relaxed_in": "r2SCAN", "place": "the interior of 4H-SiC", "sort": "in place of Si", "height_over_the_boundary_A": -10.9, "neighbours": "4 C at 1.93 Å", "replaces_atom": 57, "counts_as_the_interface": false, "energy_eV": {"r2SCAN": -0.02, "HSE06": -0.02}, "raises_the_upper_ends_levels_against_the_lowers_by_eV": {"r2SCAN": -0.28}}, {"relaxed_in": "r2SCAN", "place": "the fifth atomic layer of 4H-SiC", "sort": "in place of Si", "height_over_the_boundary_A": -5.9, "neighbours": "4 C at 1.92 to 1.93 Å", "replaces_atom": 33, "counts_as_the_interface": false, "energy_eV": {"r2SCAN": -0.03}, "raises_the_upper_ends_levels_against_the_lowers_by_eV": {"r2SCAN": -0.5}}, {"relaxed_in": "r2SCAN", "place": "the third atomic layer of 4H-SiC", "sort": "in place of Si", "height_over_the_boundary_A": -3.4, "neighbours": "4 C at 1.91 to 1.93 Å", "replaces_atom": 21, "counts_as_the_interface": true, "energy_eV": {"r2SCAN": 0.0, "HSE06": 0.0}, "potential_step_eV": {"r2SCAN": -0.77, "HSE06": -0.78}}, {"relaxed_in": "r2SCAN", "place": "the third atomic layer of 4H-SiC", "sort": "in place of Si", "height_over_the_boundary_A": -3.3, "neighbours": "4 C at 1.92 to 1.95 Å", "replaces_atom": 15, "counts_as_the_interface": true, "energy_eV": {"r2SCAN": 0.02, "HSE06": 0.02}, "potential_step_eV": {"r2SCAN": -0.8, "HSE06": -0.8}}, {"relaxed_in": "r2SCAN", "place": "the first atomic layer of 4H-SiC", "sort": "in place of Si", "height_over_the_boundary_A": -0.9, "neighbours": "1 O at 1.77 Å and 3 C at 1.90 to 1.93 Å", "replaces_atom": 1, "counts_as_the_interface": true, "energy_eV": {"r2SCAN": 0.95}, "potential_step_eV": {"r2SCAN": -1.16}}, {"relaxed_in": "r2SCAN", "place": "the first atomic layer of 4H-SiC", "sort": "in place of Si", "height_over_the_boundary_A": -0.5, "neighbours": "3 C at 1.98 to 2.03 Å and 1 O at 2.06 Å", "replaces_atom": 4, "moment_muB": {"r2SCAN": 1.0}, "counts_as_the_interface": true, "energy_eV": {"r2SCAN": 0.13}, "potential_step_eV": {"r2SCAN": 0.35}}, {"relaxed_in": "r2SCAN", "place": "the interior of SiO₂", "sort": "in place of Si", "height_over_the_boundary_A": 6.8, "neighbours": "4 O at 1.74 to 1.90 Å", "replaces_atom": 148, "moment_muB": {"r2SCAN": 1.0}, "counts_as_the_interface": false, "energy_eV": {"r2SCAN": 3.15, "HSE06": 3.08}}], "change_in_an_electrons_potential_energy": {"about": "In r²SCAN, with the dopant on that lowest site: the median over the other atoms in slices of 4 Å, against the deep atoms of 4H-SiC.", "height_over_the_boundary_A": [-24, -22, -18, -14, -10, -6, -2, 2, 6, 10, 13], "eV": [0.05, 0.05, 0.03, -0.06, -0.2, -0.38, -0.72, -0.77, -0.77, -0.77, -0.77]}, "why_null": ["For r²SCAN's segregation energy from SiO₂, HSE06's segregation energy from SiO₂, r²SCAN's partition energy and HSE06's partition energy: such values for the interior of SiO₂ missed measurements by 2.5 eV or more, so the calculated energies in the oxide are given only in sites."], "structures": {"about": "Cartesian positions in Å, both relaxed in r²SCAN. The doped one has the lowest site at the interface, and began from PET-MAD's relaxed structure. Atoms count from 1.", "cell": [[8.1421, 0.0, 0.0], [-4.0711, 7.0513, 0.0], [0.0, 0.0, 53.0045]], "boundary_z": 31.71, "held_atoms": [127, 128, 129, 130, 131, 132, 133, 134, 135, 136, 137, 138, 139, 140, 141, 142, 143, 144, 145, 146, 147, 152, 155, 157, 167, 168, 169, 184, 185, 192, 200, 204, 209], "clean": ["Si 6.969 1.342 30.853", "Si 3.491 5.376 30.814", "Si 4.032 2.375 30.948", "Si 0.632 6.305 31.010", "Si 1.122 3.301 30.806", "Si 1.724 0.345 30.861", "Si -1.759 4.384 30.957", "C 4.659 4.025 30.287", "C 5.204 0.984 30.384", "C 1.739 4.991 30.256", "C -1.143 6.050 30.363", "C 2.331 2.001 30.229", "C -0.636 3.034 30.238", "C 4.061 7.049 30.206", "Si 4.655 4.021 28.390", "Si 5.217 0.991 28.431", "Si 1.734 5.017 28.373", "Si -1.158 6.041 28.423", "Si 2.328 2.005 28.363", "Si -0.610 3.023 28.366", "Si 4.065 7.046 28.348", "C 6.955 1.336 27.750", "C 3.482 5.356 27.740", "C 4.077 2.340 27.756", "C 0.575 6.373 27.769", "C 1.148 3.343 27.737", "C 1.749 0.322 27.743", "C -1.753 4.376 27.749", "Si 6.964 1.335 25.865", "Si 3.483 5.359 25.859", "Si 4.073 2.342 25.868", "Si 0.574 6.375 25.874", "Si 1.154 3.347 25.859", "Si 1.744 0.324 25.861", "Si -1.752 4.368 25.864", "C 2.317 6.706 25.239", "C 5.812 2.685 25.236", "C 2.902 3.680 25.236", "C 3.487 0.665 25.237", "C -0.006 4.697 25.238", "C 0.572 1.667 25.240", "C -2.916 5.702 25.230", "Si 2.319 6.708 23.346", "Si 5.811 2.682 23.345", "Si 2.903 3.685 23.345", "Si 3.486 0.665 23.345", "Si -0.005 4.697 23.346", "Si 0.575 1.671 23.347", "Si -2.914 5.702 23.342", "C 6.973 1.336 22.711", "C 3.483 5.365 22.710", "C 4.067 2.344 22.709", "C 0.576 6.373 22.709", "C 1.157 3.351 22.713", "C 1.740 0.330 22.710", "C -1.749 4.360 22.709", "Si 6.974 1.337 20.826", "Si 3.484 5.367 20.825", "Si 4.067 2.345 20.825", "Si 0.577 6.374 20.825", "Si 1.158 3.352 20.826", "Si 1.740 0.331 20.825", "Si -1.749 4.360 20.825", "C 4.648 4.024 20.198", "C 5.230 1.002 20.197", "C 1.740 5.031 20.198", "C -1.168 6.039 20.197", "C 2.322 2.009 20.198", "C -0.586 3.016 20.198", "C 4.066 7.046 20.198", "Si 4.649 4.025 18.306", "Si 5.230 1.003 18.306", "Si 1.741 5.032 18.306", "Si -1.167 6.039 18.306", "Si 2.322 2.010 18.306", "Si -0.585 3.017 18.306", "Si 4.067 7.047 18.306", "C 6.975 1.339 17.671", "C 3.486 5.368 17.671", "C 4.067 2.346 17.671", "C 0.578 6.375 17.671", "C 1.159 3.353 17.671", "C 1.741 0.331 17.671", "C -1.748 4.361 17.671", "Si 6.976 1.340 15.786", "Si 3.487 5.369 15.786", "Si 4.068 2.347 15.786", "Si 0.579 6.376 15.786", "Si 1.160 3.354 15.786", "Si 1.742 0.332 15.786", "Si -1.748 4.362 15.786", "C 2.324 6.712 15.158", "C 5.813 2.683 15.159", "C 2.905 3.690 15.159", "C 3.487 0.668 15.159", "C -0.003 4.698 15.158", "C 0.579 1.676 15.158", "C -2.911 5.705 15.159", "Si 2.325 6.714 13.267", "Si 5.814 2.684 13.267", "Si 2.906 3.692 13.267", "Si 3.488 0.670 13.267", "Si -0.002 4.699 13.267", "Si 0.580 1.677 13.267", "Si -2.910 5.706 13.267", "C 6.977 1.341 12.632", "C 3.488 5.370 12.632", "C 4.069 2.348 12.632", "C 0.580 6.378 12.632", "C 1.162 3.356 12.632", "C 1.743 0.334 12.632", "C -1.746 4.363 12.632", "Si 6.978 1.342 10.748", "Si 3.489 5.371 10.748", "Si 4.070 2.349 10.748", "Si 0.581 6.379 10.748", "Si 1.162 3.357 10.748", "Si 1.744 0.335 10.748", "Si -1.746 4.364 10.748", "C 4.652 4.028 10.119", "C 5.233 1.006 10.119", "C 1.744 5.036 10.119", "C -1.164 6.043 10.119", "C 2.326 2.014 10.119", "C -0.582 3.021 10.119", "C 4.070 7.050 10.119", "Si 4.653 4.029 8.230", "Si 5.234 1.007 8.230", "Si 1.745 5.037 8.230", "Si -1.163 6.044 8.230", "Si 2.326 2.015 8.230", "Si -0.582 3.022 8.230", "Si 0.000 0.000 8.230", "C 6.979 1.343 7.600", "C 3.489 5.372 7.600", "C 4.071 2.350 7.600", "C 0.582 6.380 7.600", "C 1.163 3.358 7.600", "C 1.745 0.336 7.600", "C -1.745 4.365 7.600", "H 6.979 1.343 6.500", "H 3.489 5.372 6.500", "H 4.071 2.350 6.500", "H 0.582 6.380 6.500", "H 1.163 3.358 6.500", "H 1.745 0.336 6.500", "H -1.745 4.365 6.500", "Si 2.563 0.728 38.638", "Si -1.927 4.699 34.192", "Si -1.188 3.222 40.634", "Si 5.130 0.750 40.092", "Si 1.075 5.121 44.798", "Si -3.069 6.797 43.094", "Si 3.057 0.269 35.656", "Si 4.075 5.127 45.480", "Si 0.881 3.168 38.466", "Si 5.266 2.321 45.052", "Si 4.109 0.319 43.062", "Si -0.133 2.640 43.527", "Si 6.067 0.109 36.012", "Si -0.469 2.518 35.672", "Si 2.620 5.672 38.613", "Si 2.238 5.508 33.497", "Si -2.927 5.690 40.315", "Si 0.506 1.630 33.084", "Si 3.608 3.040 34.085", "H 4.682 5.982 46.504", "H -0.033 5.369 45.731", "H 5.570 1.345 46.106", "O -1.750 6.455 39.523", "O 4.087 1.193 38.930", "O -1.762 4.517 32.585", "O 0.964 3.048 32.415", "O -1.464 6.823 43.211", "O 4.400 0.659 41.521", "O -0.224 3.769 39.466", "O 3.928 2.509 32.571", "O 2.598 6.550 34.653", "O 0.910 6.026 32.643", "O -2.345 4.309 40.908", "O 1.534 0.516 32.488", "O 0.241 2.743 37.068", "O 2.285 0.479 37.065", "O -1.512 2.813 44.337", "O 4.529 5.576 43.989", "O 0.378 1.120 43.651", "O 2.001 4.269 38.153", "O 3.469 5.469 32.439", "O -3.492 6.573 41.548", "O -0.336 3.011 41.977", "O 0.444 6.744 36.070", "O 4.530 3.593 45.716", "O -1.804 6.224 34.747", "O 2.324 4.043 34.214", "O -0.728 3.915 34.934", "O 4.848 3.941 34.616", "O 3.303 1.703 34.938", "O 1.051 6.228 43.601", "O 7.148 1.357 32.490", "O 2.467 5.239 45.605", "O 0.491 1.647 34.682", "O 6.319 1.827 40.148", "O 2.778 6.615 37.312", "O 4.284 1.660 43.942", "O 1.674 6.361 39.721", "O 1.541 1.866 39.154", "O 4.055 5.384 39.257", "O 6.295 1.707 35.925", "O 0.965 3.634 44.163"], "doped": ["Si 6.959 1.371 30.852", "Si 3.491 5.363 30.815", "Si 4.039 2.384 30.941", "Si 0.642 6.314 31.007", "Si 1.127 3.310 30.800", "Si 1.756 0.359 30.861", "Si -1.751 4.395 30.953", "C 4.669 4.034 30.282", "C 5.208 0.994 30.378", "C 1.746 5.000 30.252", "C -1.132 6.058 30.359", "C 2.338 2.013 30.222", "C -0.629 3.045 30.232", "C 4.068 7.059 30.225", "Si 4.677 4.008 28.380", "Si 5.197 0.996 28.421", "Si 1.721 5.015 28.363", "Si -1.133 6.033 28.413", "Si 2.346 2.035 28.351", "Si -0.603 3.053 28.356", "As 4.072 7.054 28.314", "C 6.925 1.374 27.730", "C 3.477 5.320 27.719", "C 4.082 2.347 27.742", "C 0.586 6.378 27.760", "C 1.151 3.346 27.730", "C 1.803 0.334 27.722", "C -1.748 4.385 27.739", "Si 6.962 1.345 25.822", "Si 3.486 5.358 25.816", "Si 4.077 2.346 25.847", "Si 0.579 6.377 25.856", "Si 1.156 3.353 25.842", "Si 1.756 0.330 25.818", "Si -1.745 4.373 25.846", "C 2.321 6.710 25.228", "C 5.813 2.693 25.222", "C 2.904 3.681 25.223", "C 3.496 0.669 25.223", "C -0.002 4.701 25.227", "C 0.576 1.671 25.230", "C -2.911 5.706 25.219", "Si 2.323 6.712 23.324", "Si 5.814 2.688 23.322", "Si 2.906 3.687 23.323", "Si 3.492 0.670 23.323", "Si -0.001 4.701 23.327", "Si 0.579 1.675 23.325", "Si -2.909 5.706 23.319", "C 6.977 1.341 22.698", "C 3.487 5.369 22.697", "C 4.071 2.348 22.694", "C 0.581 6.377 22.695", "C 1.160 3.355 22.698", "C 1.745 0.335 22.697", "C -1.745 4.364 22.694", "Si 6.977 1.341 20.804", "Si 3.488 5.370 20.804", "Si 4.070 2.349 20.803", "Si 0.580 6.378 20.803", "Si 1.161 3.356 20.805", "Si 1.744 0.335 20.804", "Si -1.746 4.364 20.803", "C 4.651 4.028 20.181", "C 5.233 1.005 20.181", "C 1.743 5.034 20.182", "C -1.165 6.043 20.181", "C 2.325 2.013 20.182", "C -0.583 3.020 20.182", "C 4.069 7.049 20.182", "Si 4.652 4.028 18.285", "Si 5.234 1.006 18.285", "Si 1.744 5.035 18.286", "Si -1.164 6.043 18.285", "Si 2.326 2.013 18.286", "Si -0.582 3.020 18.286", "Si 4.071 7.050 18.286", "C 6.979 1.342 17.655", "C 3.489 5.371 17.655", "C 4.071 2.349 17.655", "C 0.581 6.378 17.655", "C 1.163 3.356 17.655", "C 1.744 0.335 17.655", "C -1.745 4.364 17.655", "Si 6.980 1.342 15.766", "Si 3.490 5.372 15.766", "Si 4.072 2.350 15.766", "Si 0.583 6.379 15.766", "Si 1.164 3.357 15.766", "Si 1.746 0.335 15.766", "Si -1.744 4.364 15.766", "C 2.328 6.715 15.141", "C 5.817 2.685 15.141", "C 2.909 3.693 15.141", "C 3.491 0.671 15.141", "C 0.001 4.700 15.141", "C 0.583 1.678 15.141", "C -2.907 5.707 15.141", "Si 2.326 6.715 13.247", "Si 5.816 2.686 13.247", "Si 2.908 3.693 13.247", "Si 3.489 0.671 13.247", "Si 0.000 4.700 13.247", "Si 0.581 1.678 13.247", "Si -2.908 5.708 13.247", "C 6.978 1.342 12.614", "C 3.489 5.372 12.614", "C 4.071 2.350 12.614", "C 0.581 6.379 12.614", "C 1.163 3.357 12.614", "C 1.744 0.335 12.614", "C -1.745 4.364 12.614", "Si 6.978 1.343 10.729", "Si 3.489 5.372 10.729", "Si 4.070 2.350 10.729", "Si 0.581 6.379 10.729", "Si 1.162 3.357 10.729", "Si 1.744 0.335 10.729", "Si -1.745 4.365 10.729", "C 4.652 4.029 10.100", "C 5.233 1.007 10.100", "C 1.744 5.036 10.100", "C -1.164 6.044 10.100", "C 2.326 2.014 10.100", "C -0.582 3.022 10.100", "C 4.070 7.051 10.100", "Si 4.653 4.029 8.211", "Si 5.234 1.007 8.211", "Si 1.745 5.037 8.211", "Si -1.163 6.044 8.211", "Si 2.326 2.015 8.211", "Si -0.582 3.022 8.211", "Si 0.000 0.000 8.211", "C 6.979 1.343 7.581", "C 3.489 5.372 7.581", "C 4.071 2.350 7.581", "C 0.582 6.380 7.581", "C 1.163 3.358 7.581", "C 1.745 0.336 7.581", "C -1.745 4.365 7.581", "H 6.979 1.343 6.481", "H 3.489 5.372 6.481", "H 4.071 2.350 6.481", "H 0.582 6.380 6.481", "H 1.163 3.358 6.481", "H 1.745 0.336 6.481", "H -1.745 4.365 6.481", "Si 2.567 0.733 38.636", "Si -1.918 4.708 34.190", "Si -1.183 3.227 40.635", "Si 5.133 0.754 40.093", "Si 1.075 5.121 44.798", "Si -3.068 6.797 43.095", "Si 3.064 0.278 35.653", "Si 4.075 5.127 45.480", "Si 0.886 3.175 38.465", "Si 5.266 2.321 45.052", "Si 4.110 0.319 43.062", "Si -0.132 2.639 43.528", "Si 6.075 0.117 36.013", "Si -0.462 2.527 35.671", "Si 2.626 5.679 38.614", "Si 2.247 5.522 33.496", "Si -2.922 5.695 40.316", "Si 0.512 1.640 33.080", "Si 3.617 3.048 34.081", "H 4.682 5.982 46.504", "H -0.033 5.369 45.731", "H 5.570 1.345 46.106", "O -1.748 6.461 39.520", "O 4.093 1.194 38.928", "O -1.753 4.525 32.583", "O 0.970 3.055 32.411", "O -1.463 6.822 43.212", "O 4.400 0.660 41.520", "O -0.220 3.772 39.466", "O 3.934 2.518 32.567", "O 2.608 6.559 34.654", "O 0.920 6.037 32.643", "O -2.335 4.319 40.913", "O 1.535 0.521 32.482", "O 0.252 2.748 37.066", "O 2.291 0.486 37.062", "O -1.512 2.813 44.337", "O 4.529 5.576 43.989", "O 0.381 1.119 43.656", "O 2.004 4.278 38.153", "O 3.479 5.490 32.435", "O -3.490 6.579 41.548", "O -0.332 3.006 41.976", "O 0.452 6.754 36.067", "O 4.531 3.593 45.716", "O -1.797 6.234 34.743", "O 2.334 4.054 34.206", "O -0.721 3.926 34.935", "O 4.856 3.949 34.613", "O 3.309 1.713 34.935", "O 1.052 6.228 43.600", "O 7.155 1.360 32.485", "O 2.467 5.239 45.605", "O 0.496 1.656 34.678", "O 6.317 1.836 40.147", "O 2.784 6.623 37.314", "O 4.284 1.660 43.942", "O 1.683 6.367 39.725", "O 1.548 1.873 39.153", "O 4.060 5.384 39.258", "O 6.302 1.716 35.925", "O 0.965 3.634 44.163"]}, "notes_on_the_results": {"warnings": ["The bands still bend where they're read, so that r²SCAN's shift changes by 0.13 eV across those layers.", "The doped cell has a partly filled band. So its step includes the band bending in 4H-SiC by any carriers that balance the dopant's charge, and isn't a change in the band offset.", "The cell's built-in field acts on any carriers that the dopant frees, so its values depend on the layers' thickness."]}, "run_times": ["r²SCAN relaxation in our DFT code, 44 runs (209 atoms): 86 to 1,190 s each on 16 vCPUs (AMD EPYC).", "search of the dopant's sites with the learned potential PET-MAD (209 atoms): 379 s on 16 vCPUs (Intel Xeon).", "r²SCAN single point in our DFT code, 19 runs (209 atoms): 41 to 358 s each on 16 vCPUs (AMD EPYC).", "r²SCAN single point in our DFT code, 2 runs (209 atoms): 359 to 370 s each on 32 vCPUs (AMD EPYC).", "HSE06 single point in our DFT code, 5 runs (209 atoms): 161 to 344 s each on 32 vCPUs (AMD EPYC).", "HSE06 single point in our DFT code, 4 runs (209 atoms): 350 to 404 s each on 60 vCPUs (Intel Xeon).", "HSE06 single point in our DFT code (209 atoms): 134 s on 16 vCPUs (AMD EPYC).", "r²SCAN band edges of a bulk crystal in our DFT code, 2 runs (8 atoms): 5 to 8 s each on 16 vCPUs (AMD EPYC).", "HSE06 band edges of a bulk crystal in our DFT code (8 atoms): 15 s on 16 vCPUs (AMD EPYC)."]}